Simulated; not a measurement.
{"formula": "Ag4MgO6", "space_group": "R-3m", "property": "band gap", "method": {"name": "HSE06, without phonons or spin–orbit coupling, but for the values that name the coupling", "program": "dft", "known_error": "In our one test on a compound with trivalent Cu, Ag or Au, the mixed-valent AgO, HSE06's gap was a few tenths of an eV narrower than the measured one, though it often overstates other metals' gaps between d levels."}, "notes": ["The change that spin–orbit coupling makes to the gap is from HSE06 made self-consistent with it.", "Coordinates of k are in the reciprocal axes of the conventional cell."], "structure": {"cell": {"a": 6.737, "c": 13.396}, "sites": [["Ag", "3a", 0, 0, 0], ["Ag", "9e", 0.5, 0, 0], ["Mg", "3b", 0, 0, 0.5], ["O", "18h", 0.1371, 0.8629, 0.6004]], "relaxed_in": "r²SCAN", "starting_structure": "a calculated one from the Materials Project"}, "values": {"band_gap_eV": 1.03, "gap_type": "indirect", "valence_top_at": "Γ", "conduction_bottom_at": "zone-boundary point k = (0, 0.5, 1)", "least_direct_gap_eV": 1.14, "least_direct_gap_at": "zone-boundary point k = (0, 0.5, 1)", "band_gap_with_spin_orbit_eV": 0.97, "least_direct_gap_with_spin_orbit_eV": 1.11}, "ground_state": {"method": "r²SCAN", "program": "dft", "energy_above_hull_meV_per_atom": 88, "band_gap_eV": 0.13, "magnetic_order": "none"}, "notes_on_the_results": {"notes": ["In hindsight, the test on AgO probably shows no error of HSE06's."]}, "run_times": {"this_property": ["HSE06 single point with band energies (11 atoms, 80 k-points, bands at 2 k-points): 22 s on 16 vCPUs (AMD EPYC).", "r²SCAN+SOC single point with band energies (11 atoms, 80 k-points, with a search for the band edges over many further k-points): 10 s on 16 vCPUs (AMD EPYC).", "HSE06+SOC single point with band energies (11 atoms, 80 k-points, bands at 1 k-point): 73 s on 32 vCPUs (AMD EPYC).", "Together these used 47 vCPU-minutes."]}}